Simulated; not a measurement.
{"formula": "AgCu2TaSe4", "space_group": "P-42m", "property": "infrared spectrum", "method": {"name": "r²SCAN+rVV10, from the harmonic vibrations at Γ and the Born charges, with the response to a field in r²SCAN", "program": "dft", "known_error": "In our tests of r²SCAN on 200 measured infrared and Raman lines of 41 crystals, half of the frequencies were within 1.6% and nine in ten within 7%, soft ones worst, but no intensity was compared with a measurement."}, "notes": ["By symmetry, the optical modes are 2A1 + B1, seen in Raman spectra alone; 4B2 + 6E, seen in both Raman and infrared spectra; and 2A2, seen in neither.", "Only a few kinds of bond are examined in naming a mode's motion, so it may also stretch others.", "The lines are at their harmonic, transverse frequencies. Stability away from Γ wasn't calculated. Intensities are areas, averaged over directions and for a mole of the formula as it's written. A relative one has the largest as 100, and is null where symmetry forbids the line. Brackets give the direction of the field that is absorbed. Only the main shares of the kinetic energy are given.", "The values leave out spin–orbit coupling.", "The remaining notes are on the crystal's structure and ground state.", "r²SCAN+rVV10 puts Cu's and Ag's filled d levels too high, so such a compound's gap is typically 0.6 to 1.1 eV too narrow, and can close."], "structure": {"cell": {"a": 5.651, "c": 6.056}, "sites": [["Ag", "1a", 0, 0, 0], ["Cu", "2f", 0.5, 0, 0.5], ["Ta", "1c", 0, 0, 0.5], ["Se", "4n", 0.2555, 0.2555, 0.2748]], "relaxed_in": "r²SCAN+rVV10", "starting_structure": "a calculated one, made by putting other elements into a structure from the Materials Project or the Crystallography Open Database and relaxing it with the learned potential PET-OMat"}, "values": {"infrared_active_lines": 10, "strongest_line_cm-1": 271, "its_intensity_km_per_mol": 129, "total_intensity_km_per_mol": 197, "highest_polar_longitudinal_frequency_cm-1": 276, "lines": [{"frequency_cm-1": 52, "symmetry": "E (⊥ c)", "relative_intensity": 0, "raman_active": true, "kinetic_energy": "Ag 53%, Se 28%, Cu 18%"}, {"frequency_cm-1": 71, "symmetry": "A2", "relative_intensity": null, "raman_active": false, "kinetic_energy": "Cu 59%, Se 41%"}, {"frequency_cm-1": 107, "symmetry": "B2 (∥ c)", "relative_intensity": 3, "raman_active": true, "kinetic_energy": "Ag 44%, Se 33%, Ta 23%"}, {"frequency_cm-1": 116, "symmetry": "E (⊥ c)", "relative_intensity": 1, "raman_active": true, "kinetic_energy": "Ta 33%, Cu 25%, Se 24%"}, {"frequency_cm-1": 129, "symmetry": "B2 (∥ c)", "relative_intensity": 1, "raman_active": true, "kinetic_energy": "Cu 51%, Ag 23%, Ta 20%"}, {"frequency_cm-1": 135, "symmetry": "E (⊥ c)", "relative_intensity": 1, "raman_active": true, "kinetic_energy": "Se 47%, Cu 42%"}, {"frequency_cm-1": 174, "symmetry": "E (⊥ c)", "relative_intensity": 2, "raman_active": true, "kinetic_energy": "Se 56%, Cu 35%", "motion": "stretches Cu–Se"}, {"frequency_cm-1": 175, "symmetry": "A1", "relative_intensity": null, "raman_active": true, "kinetic_energy": "Se 100%"}, {"frequency_cm-1": 177, "symmetry": "B1", "relative_intensity": null, "raman_active": true, "kinetic_energy": "Se 100%", "motion": "stretches Cu–Se"}, {"frequency_cm-1": 186, "symmetry": "B2 (∥ c)", "relative_intensity": 1, "raman_active": true, "kinetic_energy": "Se 58%, Cu 25%, Ag 17%"}, {"frequency_cm-1": 187, "symmetry": "A2", "relative_intensity": null, "raman_active": false, "kinetic_energy": "Se 59%, Cu 41%", "motion": "stretches Cu–Se"}, {"frequency_cm-1": 198, "symmetry": "E (⊥ c)", "relative_intensity": 6, "raman_active": true, "kinetic_energy": "Cu 54%, Se 46%", "motion": "stretches Cu–Se"}, {"frequency_cm-1": 241, "symmetry": "A1", "relative_intensity": null, "raman_active": true, "kinetic_energy": "Se 100%", "motion": "stretches Ta–Se"}, {"frequency_cm-1": 269, "symmetry": "B2 (∥ c)", "relative_intensity": 37, "raman_active": true, "kinetic_energy": "Se 60%, Ta 31%", "motion": "stretches Ta–Se"}, {"frequency_cm-1": 271, "symmetry": "E (⊥ c)", "relative_intensity": 100, "raman_active": true, "kinetic_energy": "Se 55%, Ta 36%", "motion": "stretches Ta–Se"}]}, "ground_state": {"method": "r²SCAN+rVV10", "program": "dft", "energy_above_hull_meV_per_atom": 0, "magnetic_order": "none"}, "notes_on_the_results": {"notes": ["The Born charges, as means over directions and each element's atoms, are 0.53 for Ag, 0.26 for Cu, 1.73 for Ta and −0.69 for Se. A line's dipole needn't follow from the mean Born charges, since their principal values run from −1.60 to −0.23 for Se."]}, "run_times": {"this_property": ["r²SCAN+rVV10 finite-difference Γ-point phonons with their ground state (8 atoms, 5×5×5 k-mesh): 38 s on 16 vCPUs (AMD EPYC).", "r²SCAN DFPT permittivity and Born charges with their ground state (8 atoms, 5×5×5 k-mesh, further k-points of its own for the field's response): 80 s on 4 vCPUs (Intel Xeon Platinum 8259CL).", "Together these used 15 vCPU-minutes."]}}